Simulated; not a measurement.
{"formula": "MgAl2Si6O16", "space_group": "P1", "property": "relaxed structure and formation energy", "method": {"name": "r²SCAN", "program": "dft", "known_error": "On oxides and halides in our tests, it missed measured formation enthalpies by 0.07 eV per atom and volumes by 1% on average. Its competing phases and elements may have used any of our builds. Put on one zero, their energies agreed within 0.13 meV per atom in nine of ten, but about one magnetic run in fifty ended in another state."}, "notes": ["A learned potential took the relaxation's first steps, and DFT finished it. No distortion of lower symmetry was looked for, except any that an order of spins or orbitals brings, so the crystal may be unstable against one.", "The hull is built from a list of measured and predicted phases of these elements, in the same method. Most of those were relaxed by a learned potential and then loosely by DFT, which in a few left the potential's cell as it was.", "A label such as Al1 counts that element's sites, in the structure's order.", "The formation energy is relative to hcp Mg, fcc Al, diamond Si and O₂ molecules.", "The gap in r²SCAN is typically 20 to 30% too narrow, by our tests."], "values": {"formation_energy_eV_per_atom": -3.001, "energy_above_hull_meV_per_atom": 90, "cohesive_energy_eV_per_atom": 6.3, "band_gap_eV": 5.23, "gap_is_direct": true, "least_direct_gap_eV": 5.23, "density_g_per_cm3": 2.25, "volume_Å3_per_atom": 14.84, "magnetic_order": "none", "dimensions_of_bonding": 3, "is_polar": true, "nearest_neighbours_Å": {"Si–O": 1.57, "Al–O": 1.7, "Mg–O": 1.99}, "neighbours": {"Mg": "5 O at 1.99 to 2.25 Å", "Al1 and Al2": "4 O at 1.70 to 1.82 Å [AlO₄, with angles of 95 to 128°]", "Si1, Si2, Si3, Si4, Si5 and Si6": "4 O at 1.57 to 1.67 Å [SiO₄ tetrahedron, angles 97 to 115°]", "O1, O5, O7 and O12": "1 Si at 1.64 to 1.67 Å, 1 Al at 1.76 to 1.82 Å (Si–O–Al 122 to 167°) and 1 Mg at 1.99 to 2.08 Å", "O2, O6, O8, O10, O11, O13, O15 and O16": "2 Si at 1.60 to 1.63 Å (141 to 164° apart)", "O3, O4 and O9": "1 Si at 1.57 Å and 1 Al at 1.70 to 1.73 Å (Si–O–Al 129 to 159°)", "O14": "1 Si at 1.64 Å, 1 Al at 1.71 Å (Si–O–Al 143°) and 1 Mg at 2.25 Å"}, "shortest_distances_of_other_pairs_Å": {"Mg–Al": 2.63, "Mg–Si": 2.69, "Al–Si": 2.99, "Si–Si": 3.05}, "lowest_mixture_of_other_formulas": [{"formula": "Mg2Al4Si5O18", "space_group": "Cccm", "share_of_atoms": 0.58, "formation_energy_eV_per_atom": -3.141, "structure_is_from": "the Materials Project"}, {"formula": "SiO2", "space_group": "P3_221", "share_of_atoms": 0.42, "formation_energy_eV_per_atom": -3.021, "structure_is_from": "the Materials Project"}], "energy_above_that_mixture_meV_per_atom": 90}, "structure": {"cell": {"a": 5.017, "b": 8.584, "c": 8.658, "alpha": 84.52, "beta": 88.7, "gamma": 88.82}, "sites": [["Mg", "1a", 0.0017, 0.0018, -0.001], ["Al", "1a", 0.1951, 0.6166, 0.1563], ["Al", "1a", 0.4749, 0.1254, 0.0166], ["Si", "1a", 0.0084, 0.614, 0.5154], ["Si", "1a", 0.3248, 0.1067, 0.6643], ["Si", "1a", 0.5028, 0.7491, 0.6602], ["Si", "1a", 0.6895, 0.7503, 0.0017], ["Si", "1a", 0.8329, 0.2658, 0.5145], ["Si", "1a", 0.9789, 0.2702, 0.1605], ["O", "1a", 0.0144, 0.7598, 0.0277], ["O", "1a", 0.0352, 0.1302, 0.5878], ["O", "1a", 0.1148, 0.4314, 0.1117], ["O", "1a", 0.1125, 0.6483, 0.3429], ["O", "1a", 0.2027, 0.1247, 0.1482], ["O", "1a", 0.2348, 0.654, 0.6375], ["O", "1a", 0.2749, 0.122, 0.85], ["O", "1a", 0.4341, 0.9344, 0.6399], ["O", "1a", 0.5351, 0.6433, 0.1302], ["O", "1a", 0.537, 0.2329, 0.5889], ["O", "1a", 0.619, 0.7035, 0.8315], ["O", "1a", 0.6226, 0.9384, 0.0095], ["O", "1a", 0.7378, 0.7165, 0.5383], ["O", "1a", 0.7661, 0.222, 0.0335], ["O", "1a", 0.8295, 0.256, 0.3289], ["O", "1a", 0.9324, 0.4312, 0.5591]], "relaxed_in": "r²SCAN", "before_relaxation": {"source": "a calculated one from the Alexandria database", "space_group": "P1", "cell": {"a": 5.092, "b": 8.705, "c": 8.763, "alpha": 84.8, "beta": 88.45, "gamma": 89.19}, "sites": [["Mg", "1a", 0, 0, 0], ["Al", "1a", 0.1841, 0.6167, 0.1552], ["Al", "1a", 0.474, 0.1238, 0.0172], ["Si", "1a", 0.0109, 0.6153, 0.5135], ["Si", "1a", 0.3344, 0.1055, 0.6644], ["Si", "1a", 0.5043, 0.7502, 0.6584], ["Si", "1a", 0.6809, 0.7512, 0.0015], ["Si", "1a", 0.8433, 0.2658, 0.5153], ["Si", "1a", 0.976, 0.2691, 0.1615], ["O", "1a", 0.004, 0.7579, 0.0278], ["O", "1a", 0.0514, 0.1352, 0.5855], ["O", "1a", 0.1063, 0.4313, 0.1134], ["O", "1a", 0.1079, 0.6529, 0.3407], ["O", "1a", 0.1999, 0.1258, 0.1463], ["O", "1a", 0.2406, 0.6535, 0.6329], ["O", "1a", 0.2786, 0.1169, 0.8504], ["O", "1a", 0.435, 0.934, 0.6351], ["O", "1a", 0.5218, 0.644, 0.1269], ["O", "1a", 0.5539, 0.2296, 0.5959], ["O", "1a", 0.6107, 0.7073, 0.8309], ["O", "1a", 0.6216, 0.9384, 0.0127], ["O", "1a", 0.7445, 0.7172, 0.5412], ["O", "1a", 0.7633, 0.2204, 0.0358], ["O", "1a", 0.8311, 0.252, 0.331], ["O", "1a", 0.9358, 0.4333, 0.556]]}}, "notes_on_the_results": {"notes": ["Through its 5 O, Mg shares edges with 2 Al and 2 Si, and corners with 1 Al and 1 Si. Through its 4 O, Al1 shares corners with 1 Mg and 4 Si. Through its 4 O, Al2 shares edges with 2 Mg, and corners with 4 Si. Through its 4 O, each Si shares an edge with 0 to 1 Mg, and corners with 0 to 1 Mg, 0 to 3 Al and 1 to 4 Si (Si–O–Si 141 to 164°).", "Another structure of this formula, one from the Materials Project in space group P1 too but with its atoms arranged differently, lies 20 meV per atom below the crystal. That structure has a formation energy of −3.021 eV per atom and 13.8 Å³ per atom, and is listed with 25 atoms in its primitive cell. On its own mesh of k-points, that structure's gap is 5.5 eV in r²SCAN.", "No moments survive from a start with parallel spins.", "The band gap is direct, at Γ. The valence bands are as high at a point near k = (0.25, −0.11, 0.11), to within 0.01 eV. Here k is in the reciprocal axes of the conventional cell."]}, "run_times": {"relaxation_and_ground_state": ["The learned potential PET-MAD, first guess at the structure, which DFT may not use (25 atoms): 21 s on 4 vCPUs (AMD EPYC).", "r²SCAN single point, 2 runs (25 atoms): 13 s (24 k-points, spin-polarised) and 28 s (120 k-points) on 16 vCPUs (Intel Xeon).", "r²SCAN relaxation (25 atoms, 24 k-points, 8 steps): 10 s on 16 vCPUs (AMD EPYC).", "r²SCAN single point with band energies, 2 runs (25 atoms, 24 k-points): 17 s (bands at 53 k-points) and 27 s (bands at 107 k-points) on 16 vCPUs (Intel Xeon).", "Together these used 27 vCPU-minutes."]}}